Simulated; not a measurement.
{"formula": "Cu(SeO2)2(AsF6)2", "space_group": "C2", "property": "band gap and magnetic moments under pressure", "method": {"name": "r²SCAN, from cells of slightly less and more volume with the shape and atoms relaxed, at 0 K", "program": "dft", "known_error": "In our tests of r²SCAN on nine mostly stiff crystals without moments, the gap's dE/d ln V was on average 1.0 eV from the measured one and its dE/dP 7 meV per GPa, though a soft crystal's error per GPa can be many times that, and those tests say nothing of a magnet's slopes."}, "notes": ["The remaining notes are on the crystal's structure and ground state.", "r²SCAN binds monovalent Cu in oxides too weakly against divalent Cu and the metal, by about 0.1 eV for each Cu atom in our test against measurement. So it makes Cu₂O unstable against CuO and Cu, though the real one is stable.", "r²SCAN can choose the wrong magnetic order, or give one to a crystal that really has none."], "caution": "The crystal's structure or ground state is in some doubt; see the notes after the results.", "structure": {"cell": {"a": 14.616, "b": 8.917, "c": 11.74, "beta": 127.97}, "sites": [["Cu", "2a", 0, 0, 0], ["Cu", "2b", 0, 0.2528, 0.5], ["As", "4c", 0.0941, 0.3197, 0.8964], ["As", "4c", 0.2127, 0.5635, 0.6121], ["Se", "4c", 0.0718, 0.7973, 0.8194], ["Se", "4c", 0.2336, 0.0409, 0.683], ["O", "4c", 0.0266, 0.8424, 0.9127], ["O", "4c", 0.1049, 0.0972, 0.5394], ["O", "4c", 0.106, 0.944, 0.7745], ["O", "4c", 0.2013, 0.6737, 0.2028], ["F", "4c", 0.0227, 0.1547, 0.9005], ["F", "4c", 0.0273, 0.4239, 0.1673], ["F", "4c", 0.036, 0.2663, 0.7214], ["F", "4c", 0.1188, 0.5924, 0.4262], ["F", "4c", 0.1197, 0.412, 0.5875], ["F", "4c", 0.1304, 0.6817, 0.6334], ["F", "4c", 0.149, 0.3536, 0.0726], ["F", "4c", 0.1622, 0.472, 0.8897], ["F", "4c", 0.1974, 0.0252, 0.2029], ["F", "4c", 0.2009, 0.2088, 0.3653], ["F", "4c", 0.2105, 0.9349, 0.4093], ["F", "4c", 0.2153, 0.209, 0.9623]], "relaxed_in": "r²SCAN", "starting_structure": "a calculated one from the Open Quantum Materials Database"}, "values": {"gap_slope_with_pressure_meV_per_GPa": -56.9, "gap_slope_with_log_volume_eV": 1.01, "least_direct_gap_slope_with_log_volume_eV": 1.01, "log_moment_slope_with_log_volume": 0.02, "hydrostatic_bulk_modulus_GPa": 17.8}, "ground_state": {"method": "r²SCAN", "program": "dft", "energy_above_hull_meV_per_atom": 14, "band_gap_eV": 1.4, "magnetic_order": "ferromagnetic", "kind_of_order_is_decided_in_this_method": false}, "notes_on_the_results": {"notes": ["With 2% less and more volume (steps of 0.02 in ln V), and the shape and atoms relaxed, in the same magnetic order, the pressure changes by +0.39 and −0.33 GPa, which is a bulk modulus of 17.8 GPa. Each 1% of volume changes a by 0.34%, b by 0.51% and c by 0.24%, and the angles too.", "The r²SCAN gap changes by −23 meV when squeezed and by +18 meV when stretched, so dE/d ln V is 1.01 eV and dE/dP is −56.9 meV per GPa.", "The gap stays direct, so the least direct gap has nearly the same slope.", "The integral of the spin density's size, which is 0.05 μB per atom, changes by −0.03% when squeezed and by +0.03% when stretched, so d ln m/d ln V is 0.02. The net moment doesn't change.", "The remaining notes are on the crystal's structure and ground state.", "The crystal's relaxation began in space group Fdd2 with 42 atoms in the primitive cell, and didn't keep that symmetry.", "The magnetic order is undecided, since the lowest states are too close to rank with confidence.", "Without a U, the gap in r²SCAN of a compound with moments on an open d shell can be several times too narrow."]}, "run_times": {"this_property": ["r²SCAN relaxation in a fixed cell, 9 runs (84 atoms, 48 k-points, spin-polarised): from 11 min (1 step) to 57 min (8 steps) on 16 vCPUs (Intel Xeon), summing to 4.0 h.", "r²SCAN single point, 2 runs (42 atoms, spin-polarised): 2.8 min (72 k-points) and 3.2 min (100 k-points) on 16 vCPUs (Intel Xeon).", "r²SCAN single point with band energies, 3 runs (42 atoms, spin-polarised): from 3.2 min (72 k-points, bands at 53 k-points) to 5.0 min (100 k-points, bands at 54 k-points) on 16 vCPUs (Intel Xeon), summing to 13 min.", "Together these used 68 vCPU-hours."]}}